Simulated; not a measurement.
{"formula": "(SF3)(BF4)", "space_group": "Pnma", "property": "spin–orbit splittings at the band edges", "method": {"name": "r²SCAN with spin–orbit coupling", "program": "dft", "known_error": "In our tests on 11 semiconductors with no atom heavier than tellurium, r²SCAN's split-off energies were typically 5% under the measured ones (in Carrier and Wei, arXiv:cond-mat/0403409), while its gaps are usually too narrow, and its spin splittings have had only one test against measurement (Sakano et al., arXiv:1205.3005)."}, "notes": ["The bands, and so the gap, were made self-consistent with spin–orbit coupling, with no atom moved.", "The crystal has an inversion, which with time reversal keeps every level twofold, so no band's spins are split.", "Coordinates of k are in the reciprocal axes of the conventional cell.", "The remaining notes are on the crystal's structure and ground state.", "In a crystal of molecules, the gap in r²SCAN+rVV10 was typically 35 to 45% narrower than by G₀W₀ in our tests."], "structure": {"cell": {"a": 9.142, "b": 5.488, "c": 8.836}, "sites": [["B", "4c", 0.0163, 0.25, 0.1674], ["S", "4c", 0.2753, 0.25, 0.6105], ["F", "4c", 0.0733, 0.25, 0.0222], ["F", "4c", 0.2118, 0.25, 0.7701], ["F", "4c", 0.3625, 0.25, 0.3383], ["F", "8d", 0.0648, 0.0418, 0.2459], ["F", "8d", 0.1802, 0.0412, 0.5495]], "relaxed_in": "r²SCAN+rVV10", "starting_structure": "a measured one from the Crystallography Open Database"}, "values": {"r²SCAN_gap_without_the_coupling_eV": 6.05, "r²SCAN_gap_with_the_coupling_eV": 6.05, "valence_top_at": "near k = (0, 0.42, 0)", "conduction_bottom_at": "zone-boundary point k = (0, 0.5, 0.5)", "valence_spin_splitting_meV": 0, "valence_spin_splitting_coefficient_α_eV_Å": 0, "conduction_spin_splitting_meV": 0, "conduction_spin_splitting_coefficient_α_eV_Å": 0}, "ground_state": {"method": "r²SCAN+rVV10", "program": "dft", "energy_above_hull_meV_per_atom": 0, "magnetic_order": "none"}, "notes_on_the_results": {"notes": ["Without the coupling, neither edge is a threefold level that lies clear of the other bands, so no split-off energy is given.", "The remaining notes are on the crystal's structure and ground state.", "Its volume ends 11% smaller than in the measured structure from which it began. The calculation leaves out thermal and zero-point expansion."]}, "run_times": {"this_property": ["r²SCAN single point, 2 runs (36 atoms): 13 s (24 k-points) and 36 s (90 k-points) on 4 vCPUs (Intel Xeon 6975P-C).", "r²SCAN single point with band energies, 4 runs (36 atoms, 24 k-points): from 14 s (bands at 8 k-points) to 32 s (bands at 6 k-points) on 4 vCPUs (Intel Xeon), summing to 1.7 min.", "r²SCAN+SOC single point with band energies (36 atoms, 24 k-points, with a search for the band edges over many further k-points): 21 s on 16 vCPUs (AMD EPYC).", "Together these used 16 vCPU-minutes."]}}